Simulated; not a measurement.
{"formula": "LaZn2Sn2", "space_group": "I4/mmm", "property": "relaxed structure and formation energy", "method": {"name": "r²SCAN", "program": "dft", "known_error": "On alloys and other crystals with few anions or none in our tests, it missed measured formation enthalpies by 0.05 eV per atom and volumes by 1.5% on average. Its competing phases and elements may have used any of our builds. Put on one zero, their energies agreed within 0.13 meV per atom in nine of ten, but about one magnetic run in fifty ended in another state."}, "notes": ["The values with spin–orbit coupling rest on a further run, with no atom moved. All the others leave it out.", "The hull is built from a list of measured and predicted phases of these elements, in the same method. Most of those were relaxed by a learned potential and then loosely by DFT, which in a few left the potential's cell as it was.", "The states at the Fermi level are averaged over about 0.1 eV.", "The formation energy is relative to double hcp La, hcp Zn and grey Sn.", "Our list of phases has no other structure of this formula, so none was compared.", "r²SCAN puts grey tin, the reference for Sn, about 0.1 eV per atom too far below white tin, the metal (against the real difference in Mehl et al., arXiv:2010.07168). So a metal's formation energy can be about 0.1 eV too high for each Sn atom, as our fit to measured intermetallics also finds, with a wide scatter. That changes its energy above the hull only where elemental Sn is a competing phase."], "values": {"formation_energy_eV_per_atom": -0.389, "energy_above_hull_meV_per_atom": 102, "cohesive_energy_eV_per_atom": 3.07, "band_gap_eV": 0.0, "states_at_fermi_level_per_eV_per_atom": 0.45, "unenhanced_sommerfeld_coefficient_mJ_per_K2_per_mol_of_atoms": 1.07, "density_g_per_cm3": 7.05, "volume_Å3_per_atom": 23.88, "magnetic_order": "none", "formation_energy_with_spin_orbit_eV_per_atom": -0.39, "band_gap_with_spin_orbit_eV": 0.0, "states_at_fermi_level_with_spin_orbit_per_eV_per_atom": 0.46, "dimensions_of_bonding": 3, "is_polar": false, "nearest_neighbours_Å": {"Zn–Sn": 2.71, "La–Sn": 3.48}, "neighbours": {"La": "8 Sn at 3.48 Å and 8 Zn at 3.73 Å", "Zn": "4 Sn at 2.71 Å, 4 Zn at 3.16 Å and 4 La at 3.73 Å", "Sn": "4 Zn at 2.71 Å, 1 Sn at 2.91 Å and 4 La at 3.48 Å"}, "lowest_mixture_of_other_formulas": [{"formula": "La2Zn3Sn6", "space_group": "Cmcm", "share_of_atoms": 0.584, "formation_energy_eV_per_atom": -0.445, "structure_is_by_analogy": true}, {"formula": "LaZnSn", "space_group": "P6_3/mmc", "share_of_atoms": 0.245, "formation_energy_eV_per_atom": -0.77, "structure_is_from": "the Materials Project"}, {"formula": "LaZn13", "space_group": "Fm-3c", "share_of_atoms": 0.171, "formation_energy_eV_per_atom": -0.249, "structure_is_from": "the Materials Project"}], "energy_above_that_mixture_meV_per_atom": 102}, "structure": {"cell": {"a": 4.468, "c": 11.963}, "sites": [["La", "2a", 0, 0, 0], ["Zn", "4d", 0, 0.5, 0.25], ["Sn", "4e", 0, 0, 0.3783]], "relaxed_in": "r²SCAN", "before_relaxation": {"source": "a calculated one from the Alexandria database", "space_group": "I4/mmm", "cell": {"a": 4.439, "c": 12.339}, "sites": [["La", "2a", 0, 0, 0], ["Zn", "4d", 0, 0.5, 0.25], ["Sn", "4e", 0, 0, 0.3811]]}}, "notes_on_the_results": {"notes": ["DFT reaches this structure both by itself and after a learned potential has taken the relaxation's first steps. No distortion of lower symmetry was looked for, except any that an order of spins or orbitals brings, so the crystal may be unstable against one.", "No lower state came from starting with parallel or opposed spins."]}, "run_times": {"relaxation_and_ground_state": ["The learned potential PET-MAD, first guess at the structure, which DFT may not use (5 atoms): 11 s on 4 vCPUs (AMD EPYC).", "r²SCAN single point, 10 runs: from 6 s (5 atoms, 256 k-points, light settings) to 16 s (10 atoms, 128 k-points, spin-polarised, light settings) on 4 vCPUs (AMD EPYC), summing to 91 s.", "r²SCAN single point (10 atoms, 144 k-points, spin-polarised, light settings): 5 s on 16 vCPUs (AMD EPYC).", "r²SCAN relaxation, 3 runs (5 atoms): from 9 s (400 k-points, 2 steps) to 17 s (400 k-points, 7 steps) on 4 vCPUs (AMD EPYC), summing to 36 s.", "r²SCAN relaxation (5 atoms, 800 k-points, 4 steps): 8 s on 16 vCPUs (AMD EPYC).", "r²SCAN single point with band energies (5 atoms, 400 k-points, bands at 172 k-points): 15 s on 4 vCPUs (AMD EPYC).", "r²SCAN single point with density of states (5 atoms, 147 k-points, 1,176-point k-mesh for the density of states): 11 s on 4 vCPUs (AMD EPYC).", "r²SCAN+SOC single point with density of states (5 atoms, 147 k-points, 1,176-point k-mesh for the density of states): 10 s on 16 vCPUs (AMD EPYC).", "Together these used 17 vCPU-minutes."]}}